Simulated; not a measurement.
{"formula": "Nb5GaB2", "space_group": "I4/mcm", "property": "relaxed structure and formation energy", "method": {"name": "r²SCAN", "program": "dft", "known_error": "On alloys and other crystals with few anions or none in our tests, it missed measured formation enthalpies by 0.05 eV per atom and volumes by 1.5% on average. Its competing phases and elements may have used any of our builds. Put on one zero, their energies agreed within 0.13 meV per atom in nine of ten, but about one magnetic run in fifty ended in another state."}, "notes": ["A learned potential took the relaxation's first steps, and DFT finished it. No distortion of lower symmetry was looked for, except any that an order of spins or orbitals brings, so the crystal may be unstable against one.", "The hull is built from a list of measured and predicted phases of these elements, in the same method. Most of those were relaxed by a learned potential and then loosely by DFT, which in a few left the potential's cell as it was.", "In our tests the cohesive energies of 22 transition metals missed by 0.4 eV per atom on average, and a compound carries its elements' errors in proportion.", "The states at the Fermi level are averaged over about 0.1 eV.", "A label such as Nb1 counts that element's sites, in the structure's order.", "Our list of phases has no other structure of this formula, so none was compared."], "structure": {"cell": {"a": 6.282, "c": 11.769}, "sites": [["Nb", "4c", 0, 0, 0], ["Nb", "16l", 0.1707, 0.6707, 0.1339], ["Ga", "4a", 0, 0, 0.25], ["B", "8h", 0.387, 0.887, 0]], "relaxed_in": "r²SCAN", "before_relaxation": {"source": "a calculated one from the Alexandria database", "space_group": "I4/mcm", "cell": {"a": 6.312, "c": 11.83}, "sites": [["Nb", "4c", 0, 0, 0], ["Nb", "16l", 0.1696, 0.6696, 0.1343], ["Ga", "4a", 0, 0, 0.25], ["B", "8h", 0.3861, 0.8861, 0]]}}, "values": {"formation_energy_eV_per_atom": -0.568, "energy_above_hull_meV_per_atom": 18, "cohesive_energy_eV_per_atom": 6.49, "band_gap_eV": 0.0, "states_at_fermi_level_per_eV_per_atom": 0.48, "unenhanced_sommerfeld_coefficient_mJ_per_K2_per_mol_of_atoms": 1.13, "density_g_per_cm3": 7.95, "volume_Å3_per_atom": 14.51, "magnetic_order": "none", "dimensions_of_bonding": 3, "is_polar": false, "nearest_neighbours_Å": {"B–B": 2.01, "Nb–B": 2.41, "Nb–Ga": 2.7}, "neighbours": {"Nb1": "4 B at 2.53 Å, 8 Nb at 2.81 Å and 2 Ga at 2.94 Å", "Nb2": "3 B (2 at 2.41 and 1 at 2.49 Å), 2 Ga at 2.70 Å and 11 Nb at 2.81 to 3.47 Å", "Ga": "10 Nb (8 at 2.70 and 2 at 2.94 Å)", "B": "1 B at 2.01 Å and 8 Nb (4 at 2.41, 2 at 2.49 and 2 at 2.53 Å)"}, "lowest_mixture_of_other_formulas": [{"formula": "Nb3B2", "space_group": "P4/mbm", "share_of_atoms": 0.625, "formation_energy_eV_per_atom": -0.713, "structure_is_from": "the Materials Project"}, {"formula": "Nb3Ga2", "space_group": "P4/mbm", "share_of_atoms": 0.312, "formation_energy_eV_per_atom": -0.449, "structure_is_from": "the Materials Project"}, {"formula": "Nb", "share_of_atoms": 0.062}], "energy_above_that_mixture_meV_per_atom": 18}, "notes_on_the_results": {"notes": ["The formation energy is relative to bcc Nb, α-Ga and α-rhombohedral B.", "The relaxed crystal is itself among the listed phases, one from Alexandria.", "No lower state came from starting with parallel spins."]}, "run_times": {"relaxation_and_ground_state": ["The learned potential PET-MAD, first guess at the structure, which DFT may not use (16 atoms): 13 s on 4 vCPUs (AMD EPYC).", "r²SCAN single point, 5 runs (16 atoms): from 4 s (147 k-points, light settings) to 51 s (432 k-points) on 4 vCPUs, summing to 1.9 min.", "r²SCAN relaxation (16 atoms, 200 k-points, 5 steps): 20 s on 4 vCPUs (Intel Xeon 6975P-C).", "r²SCAN single point with band energies (16 atoms, 200 k-points, bands at 112 k-points): 9 s on 16 vCPUs (AMD EPYC).", "Together these used 12 vCPU-minutes."]}}